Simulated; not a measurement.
{"formula": "SiC", "space_group": "P6_3mc", "property": "point defect", "of": {"defect": "interstitial N"}, "method": {"name": "HSE06 supercell at one k-point, with the atoms relaxed from where r²SCAN left them after a search in PBEsol, and corrected for its size, with r²SCAN's changes of energy in a larger supercell of 184 atoms", "program": "VASP 6.6.1, with our DFT code for the band gap and the permittivities, and pydefect 0.10.1 for the correction", "known_error": "This sort of defect wasn't checked systematically, but donors' levels deeper than 0.1 eV were 0.3 eV from measured ones on average, and anion vacancies' 0.5 eV; those tests had no larger supercell and no relaxation in the hybrid. This method failed a later check on impurities of many sorts, though it would have passed without the cases in Ge. It missed 11 of 52 measured levels, and we allowed at most a fifth. With each missed one put at a band edge, it was off by 17% of the gap on average, and a guess of mid-gap by 24%. That leaves out 54 more, which it hadn't settled or hadn't been run for. Of the 33 in hosts other than Ge it missed 2, and was off by 9%, against that guess's 24%."}, "notes": ["Charges from +3 to −3 were calculated, in a supercell of 96 atoms whose images lie 10.1 Å apart. There, at one mean-value k-point, away from Γ, VASP relaxed 43 defect structures with PBEsol, and then, with r²SCAN, the best at each charge that the defect held. A relaxation stops, often at its first step in the second functional, once it is predicted to gain under 4 meV more in the first or 8 meV in the second, and that gain is counted. One that runs out of steps may have up to 50 meV left. The size correction (after Kumagai and Oba) uses a static permittivity of 9.8 to 10.4 by axis.", "Each charge's spin was chosen at a k-point that splits degenerate levels, and in PBEsol unless another came close there, so a higher one may be the true one. Only its likeliest places were calculated, so a lower one may have been missed. Only the nearest neighbours are listed, so longer bonds may be left out.", "The remaining notes are on the crystal's structure and ground state.", "A crystal with this formula and space group has been made, but this one began from another, predicted structure, and needn't have the same arrangement of atoms.", "The gap in r²SCAN is typically 20 to 30% too narrow, by our tests."], "caution": "Some of these results are doubtful; see the notes after them.", "values": {"host_band_gap_eV": 3.14, "stable_charges": [2, 1, 0, -1], "transition_levels": [{"charges": "+2/+1", "above_valence_band_eV": 0.1, "below_conduction_band_eV": 3.04}, {"charges": "+1/0", "above_valence_band_eV": 0.93, "below_conduction_band_eV": 2.21}, {"charges": "0/-1", "above_valence_band_eV": 2.08, "below_conduction_band_eV": 1.06}], "capture_of_a_carrier": {"charge_before": -1, "captures": "hole", "zero_phonon_line_eV": 2.08, "relaxation_energy_eV": 1.34, "mean_phonon_energy_meV": 61, "huang_rhys_factor": null, "classical_barrier_to_nonradiative_capture_eV": 0.1, "emission_peak_if_radiative_eV": null, "emission_width_at_300_K_eV": null}}, "structure": {"cell": {"a": 3.078, "c": 10.076}, "sites": [["Si", "2a", 0, 0, 0], ["Si", "2b", "1/3", "2/3", 0.2501], ["C", "2a", 0, 0, 0.1874], ["C", "2b", "1/3", "2/3", 0.4381]], "relaxed_in": "r²SCAN", "starting_structure": "a calculated one from the Alexandria database"}, "ground_state": {"method": "r²SCAN", "program": "our DFT code", "energy_above_hull_meV_per_atom": 0, "magnetic_order": "none"}, "notes_on_the_results": {"notes": ["VASP then relaxed the perfect cell and seven of the defect's structures in HSE06, on the same lattice. The perfect cell's atoms hardly moved. The valence-band top is the perfect cell's highest level, moved by r²SCAN's step from its k-point to the true top, and the gap of 3.1 eV is HSE06's by our DFT code.", "With r²SCAN, VASP also relaxed the states that are stable or nearly so in a larger supercell, of 184 atoms whose images lie 13.0 Å apart, and corrected them likewise. That changed their energies by −0.04 eV at +2, −0.03 eV at +1, −0.03 eV at 0 and −0.02 eV at −1. HSE06 wasn't run in that cell, and its energies at those charges are given the same changes.", "As the Fermi level rises through the gap, the defect's charge goes from +2 to +1, then 0, then −1. (+2/+1) lies 0.10 eV above the valence-band top and 3.04 eV below the conduction-band bottom. (+1/0) lies 0.93 eV above the valence-band top and 2.21 eV below the conduction-band bottom. (0/−1) lies 2.08 eV above the valence-band top and 1.06 eV below the conduction-band bottom.", "Counting from the valence-band top, the study from r²SCAN's energies, in the same gap, has (+2/+1) at 0.30 eV; (+1/0) at 1.01 eV; (0/−1) at 2.24 eV.", "At a charge of −1, it has 1 C at 1.43 Å and 1 Si at 1.64 Å. At a charge of 0, with one unpaired electron and 63% of the atoms' spin on one C, it has 1 C at 1.38 Å. At a charge of +1, it has 1 C at 1.32 Å. At a charge of +2, with one unpaired electron and 49% of the atoms' spin on one N, it has 1 C at 1.27 Å.", "At a charge of +3 it can rearrange, but the best such structure that was found misses being stable by 0.74 eV where it comes nearest: it has 1 C at 1.22 Å.", "The defect's own relaxation in HSE06 gained 0.07 eV at +3, 0.02 eV at +2, 0.01 eV at +1, 0.00 eV at 0, 0.00 eV at −1, 0.00 eV at −2 and 0.00 eV at −3.", "At a charge of −1 the defect can capture a hole from the valence-band top, which frees 2.08 eV. The atoms then move, by 6.8 amu^½ Å in mass-weighted distance, and give 1.34 eV to phonons, so the emission peaks at 0.74 eV. Of that relaxation, 0.10 eV is the correction for the cell's size, mostly for the ions' polarisation beyond it. The motion and its forces are only those within the cell. By the forces that set off that motion, the phonons' mean energy is 61 meV, and so the Huang–Rhys factor is 22. That makes the band 0.67 eV wide at half its height in the cold, and 0.74 eV at 300 K. The two states' parabolas cross 0.10 eV up, which is the classical barrier to capture without light. Any error in HSE06's gap passes into these energies. Stiff modes rule the phonons' mean energy, and far softer ones the atoms' motion, so that Huang–Rhys factor can't be trusted. By these energies so much of what the capture frees goes to phonons that it would hardly give light, so its peak and width are only for information. In our one test, HSE06 put the emission of C in GaN 0.6 eV too low.", "That near the valence-band top, and at so high a charge, (+2/+1) may not lie in the gap at all, given the error of the correction for the cell's size.", "In r²SCAN another spin lay about as low at a charge of +1. The hybrid wasn't run with that spin, so such a charge may be more stable than it seems here.", "HSE06 often makes so wide a gap too narrow, by a few tenths of an eV or, in the widest, by over 2 eV, so levels may lie further from one edge or both than is given, and one just inside the true gap may be missed.", "The functionals r²SCAN, HSE06 and DD-RSH-CAM agree that this defect can turn positive (a donor level) or negative (an acceptor level), and that it is stable at a charge of +2, +1, 0 and −1. A level counts here however deep it is, and needn't dope the crystal. Of the levels that can be compared, (+2/+1) differs most: r²SCAN, HSE06 and DD-RSH-CAM put it 10%, 3% and 9% of the way up their gaps, and differ by 7% of the gap. These results aren't independent: each hybrid starts from r²SCAN's structures and spins and tries no other charge, and r²SCAN takes HSE06's band edges.", "Across a series of dopants between the atoms in this crystal, r²SCAN, HSE06 and DD-RSH-CAM mostly agree on the trend of the levels that all three give as values. Among 19 dopants, 210 pairs of those levels have the same charges and lie at least 5% of the gap apart in some functional, and all three put 181 of these pairs in the same order. That leaves out any level that one of them doesn't settle, on which they may agree less. On whether a dopant can turn positive, negative, both or neither anywhere in the gap, they agree for 19 of the 19 whose stable charges all three give."]}, "run_times": {"this_property": ["Our DFT code, r²SCAN single point (8 atoms, 192 k-points): 10 s on 4 vCPUs (Intel Xeon).", "Our DFT code, HSE06 single point with band energies (8 atoms, 192 k-points, bands at 2 k-points): 10 s on 16 vCPUs (Intel Xeon).", "Our DFT code, r²SCAN single point with band energies (8 atoms, 300 k-points, bands at 4 k-points): 7 s on 4 vCPUs (Intel Xeon).", "Our DFT code, r²SCAN DFPT Γ-point phonons, permittivity and Born charges with their ground state (8 atoms, 192 k-points, further k-points of its own for the field's response): 13 s on 16 vCPUs (Intel Xeon).", "pydefect, finite-size charge corrections, 57 runs: 2 to 3 s each on 4 vCPUs (AMD EPYC), summing to 2.5 min.", "Its runs, timed or not, include those on the perfect crystal, and the semilocal search for the defect's structures."]}}